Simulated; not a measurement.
{"material": "In₀.₄₃₇₅Al₀.₅₆₂₅P/MgS on GaAs(110)", "family": "junctions between semiconductors of different families", "design": {"substrate": "GaAs", "face": "110", "first": "In0.4375Al0.5625P", "second": "MgS"}, "junction": "In₀.₄₃₇₅Al₀.₅₆₂₅P/MgS on GaAs(110)", "substrate": "GaAs", "face": "110", "method": "VASP 6.6.1. Each layer is strained to the substrate's lattice and relaxed in r²SCAN+rVV10. Its band edges are HSE06's, plus the shift that spin–orbit coupling gives the valence edge in r²SCAN. A superlattice of the two, relaxed in r²SCAN, lines them up. An alloy's conduction edge is the centre of its lowest unfolded valley. In the first layer, high levels have a lower weight in that centre, which falls to nothing between 1.2 and 1.6 eV above the mean energy of the lower half of the valley's weight. In the first layer, the small cell gives only each valley's mean over its equivalent points, which is split as the same strain splits it in the parent crystals, by their HSE06 runs. A parent with no gap, or with no run under this sign of strain, takes a similar crystal's splitting. An alloy's valence edge comes from the centre of its cell's three top levels, split again by the standard three-band formula, with its parents' calculated splitting under this strain and the cell's own strength of spin–orbit coupling.", "check_against_measurements": {"summary": "Against 14 measured junctions between families, the barrier for holes missed by 0.38 eV on average and by up to 0.75. Ten have germanium or its tin alloy as one side, six of them from one laboratory, and all ten steps came out too large in size. Only two join a III–V to a II–VI, and both came out about 0.2 eV too small. The other two, with silicon and copper chloride, came out 0.6 eV too small, and silicon-rich layers were left out of these rules after that was seen. Ten were measured on (001), where the offset depends on the interface's make-up, and all were calculated on (110). Barriers for electrons missed by 0.34 on average, their changes were no better than predicting none, and the gaps weren't scored.", "properties": {"barrier for holes": {"bar": "missed, with values 0.38 eV off on average against a bar of 0.34, though its error in a change is 0.17 where predicting no change has 0.49", "least_change_taken_as_resolved": "0.65 eV"}}, "failed": {"barrier for electrons": "an error in a change of 0.34 eV, against a bar of 0.17 and 0.33 for predicting no change"}}, "limits": "The atoms are at rest and the interfaces abrupt. Each layer is taken as coherent and uniform, whether or not it could be grown so. This method's gaps are mostly too small, by up to about 0.3 eV in cubic III–V compounds, 0.5 in cubic II–VI ones and 0.9 in ZnO, so it can close a narrow gap that is really open. Real interfaces between families mix and dope each other, which is left out. Against the centre of the top levels in cells of 256 atoms, in r²SCAN without spin–orbit coupling, an alloy's valence edge was mostly within 0.04 eV, but up to 0.12 too low in alloys of very unlike anions, whose highest, partly localised level lay up to 0.18 above it. The small cell also mixes the valleys, so the conduction edge can lie 0.3 eV or more above the cell's lowest level, and is then uncertain by about 0.1. The check against measurements was made without the lower weight of high levels or the parents' splitting of the valleys, so it doesn't test those steps.", "definition": "A barrier is the step in energy that a carrier meets in passing from the first layer into the second, as the mean of the superlattice's two interfaces. For electrons it is the second layer's conduction edge less the first's, and for holes the first layer's valence edge less the second's.", "barriers_eV": {"HSE06": {"electrons": 0.303, "holes": 1.966}, "HSE06 with spin–orbit coupling": {"electrons": 0.303, "holes": 1.968}}, "alignment_as_calculated": "of type I, with both carriers in the first layer, though its smaller barrier is near enough to zero for the method's error to change the type", "first_layer": {"material": "In0.4375Al0.5625P", "cell": "one special quasirandom structure of 32 atoms", "unstrained_a_by_Vegards_law_A": 5.648, "mean_strain_in_plane_percent": 0.05, "strain_along_growth_axis_percent": -0.24, "mean_tensile_stress_in_plane_GPa": 0.4, "mean_bond_lengths_A": {"Al–P": 2.381, "In–P": 2.533}, "band_gap_eV": {"HSE06": 2.285, "HSE06 with spin–orbit coupling": 2.262}, "HSE06_valleys_above_conduction_edge_eV": {"X": [0.0, 0.0, 0.0], "Δ": [0.11, 0.11, 0.12], "Γ": [0.48], "L": [0.58, 0.58, 0.59, 0.59]}, "splitting_of_top_two_valence_bands_from_its_parents_under_this_strain_eV": 0.004, "small_cells_own_highest_level_above_the_valence_edge_eV": 0.04, "structure_before_relaxing": {"cell_A": [[7.992, 0.0, 0.0], [0.0, 11.302, 0.0], [0.0, 0.0, 7.985]], "symbols": ["In", "P", "In", "P", "Al", "P", "Al", "P", "In", "P", "In", "P", "Al", "P", "In", "P", "In", "P", "Al", "P", "Al", "P", "Al", "P", "Al", "P", "In", "P", "Al", "P", "Al", "P"], "positions_A": [[0.0, 0.0, 0.998], [0.0, 1.413, 2.994], [1.998, 2.826, 2.994], [1.998, 4.238, 0.998], [0.0, 0.0, 4.991], [0.0, 1.413, 6.987], [1.998, 2.826, 6.987], [1.998, 4.238, 4.991], [0.0, 5.651, 0.998], [0.0, 7.064, 2.994], [1.998, 8.476, 2.994], [1.998, 9.889, 0.998], [0.0, 5.651, 4.991], [0.0, 7.064, 6.987], [1.998, 8.476, 6.987], [1.998, 9.889, 4.991], [3.996, 0.0, 0.998], [3.996, 1.413, 2.994], [5.994, 2.826, 2.994], [5.994, 4.238, 0.998], [3.996, 0.0, 4.991], [3.996, 1.413, 6.987], [5.994, 2.826, 6.987], [5.994, 4.238, 4.991], [3.996, 5.651, 0.998], [3.996, 7.064, 2.994], [5.994, 8.476, 2.994], [5.994, 9.889, 0.998], [3.996, 5.651, 4.991], [3.996, 7.064, 6.987], [5.994, 8.476, 6.987], [5.994, 9.889, 4.991]]}, "structure_after_relaxing": {"cell_A": [[7.992, 0.0, 0.0], [0.0, 11.302, 0.0], [0.0, 0.0, 7.969]], "symbols": ["In", "P", "In", "P", "Al", "P", "Al", "P", "In", "P", "In", "P", "Al", "P", "In", "P", "In", "P", "Al", "P", "Al", "P", "Al", "P", "Al", "P", "In", "P", "Al", "P", "Al", "P"], "positions_A": [[-0.037, 0.054, 0.962], [-0.11, 1.442, 3.085], [2.013, 2.851, 3.04], [2.096, 4.213, 0.89], [-0.034, 0.062, 5.014], [-0.001, 1.553, 6.873], [2.013, 2.858, 6.926], [1.997, 4.35, 5.095], [-0.034, 5.594, 0.958], [0.002, 6.948, 3.095], [2.021, 8.448, 3.049], [1.998, 9.89, 1.0], [-0.032, 5.603, 5.012], [-0.107, 7.063, 6.857], [2.02, 8.447, 6.917], [2.003, 10.095, 4.984], [4.032, 0.054, 0.958], [4.107, 1.417, 3.094], [5.979, 2.844, 3.035], [5.895, 4.103, 0.995], [4.024, 0.052, 5.012], [3.996, 1.529, 6.857], [5.978, 2.851, 6.926], [5.993, 4.238, 4.982], [4.03, 5.586, 0.961], [3.998, 6.857, 2.993], [5.973, 8.447, 3.047], [5.993, 9.775, 0.894], [4.027, 5.601, 5.008], [4.109, 6.972, 6.959], [5.977, 8.45, 6.925], [5.982, 9.98, 5.097]]}}, "second_layer": {"material": "MgS", "cell": "four atoms", "unstrained_a_by_Vegards_law_A": 5.647, "mean_strain_in_plane_percent": 0.07, "strain_along_growth_axis_percent": -0.15, "mean_tensile_stress_in_plane_GPa": -0.1, "mean_bond_lengths_A": {"Mg–S": 2.445}, "band_gap_eV": {"HSE06": 4.554, "HSE06 with spin–orbit coupling": 4.532}, "HSE06_valleys_above_conduction_edge_eV": {"Γ": [0.0], "X": [0.29, 0.29, 0.29], "Δ": [0.49, 0.49, 0.5], "L": [1.71, 1.71, 1.72, 1.72]}, "r2SCAN_splitting_of_top_two_valence_bands_eV": 0.009, "structure_before_relaxing": {"cell_A": [[3.996, 0.0, 0.0], [0.0, 5.651, 0.0], [0.0, 0.0, 3.991]], "symbols": ["Mg", "S", "Mg", "S"], "positions_A": [[0.0, 0.0, 0.998], [0.0, 1.413, 2.994], [1.998, 2.826, 2.994], [1.998, 4.238, 0.998]]}, "structure_after_relaxing": {"cell_A": [[3.996, 0.0, 0.0], [0.0, 5.651, 0.0], [0.0, 0.0, 3.987]], "symbols": ["Mg", "S", "Mg", "S"], "positions_A": [[-0.0, -0.001, 0.997], [0.0, 1.414, 2.99], [1.998, 2.824, 2.99], [1.998, 4.239, 0.997]]}}, "superlattice_before_relaxing": {"cell_A": [[7.992, 0.0, 0.0], [0.0, 11.302, 0.0], [0.0, 0.0, 31.885]], "symbols": ["In", "P", "In", "P", "Al", "P", "Al", "P", "In", "P", "In", "P", "Al", "P", "In", "P", "In", "P", "Al", "P", "Al", "P", "Al", "P", "Al", "P", "In", "P", "Al", "P", "Al", "P", "In", "P", "In", "P", "Al", "P", "Al", "P", "In", "P", "In", "P", "Al", "P", "In", "P", "In", "P", "Al", "P", "Al", "P", "Al", "P", "Al", "P", "In", "P", "Al", "P", "Al", "P", "Mg", "S", "Mg", "S", "Mg", "S", "Mg", "S", "Mg", "S", "Mg", "S", "Mg", "S", "Mg", "S", "Mg", "S", "Mg", "S", "Mg", "S", "Mg", "S", "Mg", "S", "Mg", "S", "Mg", "S", "Mg", "S", "Mg", "S", "Mg", "S", "Mg", "S", "Mg", "S", "Mg", "S", "Mg", "S", "Mg", "S", "Mg", "S", "Mg", "S", "Mg", "S", "Mg", "S", "Mg", "S", "Mg", "S", "Mg", "S", "Mg", "S", "Mg", "S"], "positions_A": [[7.955, 0.054, 0.962], [7.882, 1.442, 3.085], [2.013, 2.851, 3.04], [2.096, 4.213, 0.89], [7.958, 0.062, 5.014], [7.99, 1.553, 6.873], [2.013, 2.858, 6.926], [1.997, 4.35, 5.095], [7.958, 5.594, 0.958], [0.002, 6.948, 3.095], [2.021, 8.448, 3.049], [1.998, 9.89, 1.0], [7.96, 5.603, 5.012], [7.884, 7.063, 6.857], [2.02, 8.447, 6.917], [2.003, 10.095, 4.984], [4.032, 0.054, 0.958], [4.107, 1.417, 3.094], [5.979, 2.844, 3.035], [5.895, 4.103, 0.995], [4.024, 0.052, 5.012], [3.996, 1.529, 6.857], [5.978, 2.851, 6.926], [5.993, 4.238, 4.982], [4.03, 5.586, 0.961], [3.998, 6.857, 2.993], [5.973, 8.447, 3.047], [5.993, 9.775, 0.894], [4.027, 5.601, 5.008], [4.109, 6.972, 6.959], [5.977, 8.45, 6.925], [5.982, 9.98, 5.097], [7.955, 0.054, 8.93], [7.882, 1.442, 11.054], [2.013, 2.851, 11.008], [2.096, 4.213, 8.859], [7.958, 0.062, 12.983], [7.99, 1.553, 14.841], [2.013, 2.858, 14.895], [1.997, 4.35, 13.064], [7.958, 5.594, 8.927], [0.002, 6.948, 11.063], [2.021, 8.448, 11.018], [1.998, 9.89, 8.968], [7.96, 5.603, 12.98], [7.884, 7.063, 14.825], [2.02, 8.447, 14.886], [2.003, 10.095, 12.953], [4.032, 0.054, 8.927], [4.107, 1.417, 11.062], [5.979, 2.844, 11.003], [5.895, 4.103, 8.964], [4.024, 0.052, 12.98], [3.996, 1.529, 14.826], [5.978, 2.851, 14.895], [5.993, 4.238, 12.95], [4.03, 5.586, 8.93], [3.998, 6.857, 10.962], [5.973, 8.447, 11.016], [5.993, 9.775, 8.862], [4.027, 5.601, 12.977], [4.109, 6.972, 14.927], [5.977, 8.45, 14.893], [5.982, 9.98, 13.066], [0.0, 11.301, 16.934], [0.0, 1.414, 18.927], [1.998, 2.824, 18.927], [1.998, 4.239, 16.934], [0.0, 11.301, 20.921], [0.0, 1.414, 22.914], [1.998, 2.824, 22.914], [1.998, 4.239, 20.921], [0.0, 11.301, 24.908], [0.0, 1.414, 26.901], [1.998, 2.824, 26.901], [1.998, 4.239, 24.908], [0.0, 11.301, 28.895], [0.0, 1.414, 30.888], [1.998, 2.824, 30.888], [1.998, 4.239, 28.895], [0.0, 5.65, 16.934], [0.0, 7.065, 18.927], [1.998, 8.475, 18.927], [1.998, 9.89, 16.934], [0.0, 5.65, 20.921], [0.0, 7.065, 22.914], [1.998, 8.475, 22.914], [1.998, 9.89, 20.921], [0.0, 5.65, 24.908], [0.0, 7.065, 26.901], [1.998, 8.475, 26.901], [1.998, 9.89, 24.908], [0.0, 5.65, 28.895], [0.0, 7.065, 30.888], [1.998, 8.475, 30.888], [1.998, 9.89, 28.895], [3.996, 11.301, 16.934], [3.996, 1.414, 18.927], [5.994, 2.824, 18.927], [5.994, 4.239, 16.934], [3.996, 11.301, 20.921], [3.996, 1.414, 22.914], [5.994, 2.824, 22.914], [5.994, 4.239, 20.921], [3.996, 11.301, 24.908], [3.996, 1.414, 26.901], [5.994, 2.824, 26.901], [5.994, 4.239, 24.908], [3.996, 11.301, 28.895], [3.996, 1.414, 30.888], [5.994, 2.824, 30.888], [5.994, 4.239, 28.895], [3.996, 5.65, 16.934], [3.996, 7.065, 18.927], [5.994, 8.475, 18.927], [5.994, 9.89, 16.934], [3.996, 5.65, 20.921], [3.996, 7.065, 22.914], [5.994, 8.475, 22.914], [5.994, 9.89, 20.921], [3.996, 5.65, 24.908], [3.996, 7.065, 26.901], [5.994, 8.475, 26.901], [5.994, 9.89, 24.908], [3.996, 5.65, 28.895], [3.996, 7.065, 30.888], [5.994, 8.475, 30.888], [5.994, 9.89, 28.895]]}, "superlattice_after_relaxing": {"cell_A": [[7.992, 0.0, 0.0], [0.0, 11.302, 0.0], [0.0, 0.0, 31.885]], "symbols": ["In", "P", "In", "P", "Al", "P", "Al", "P", "In", "P", "In", "P", "Al", "P", "In", "P", "In", "P", "Al", "P", "Al", "P", "Al", "P", "Al", "P", "In", "P", "Al", "P", "Al", "P", "In", "P", "In", "P", "Al", "P", "Al", "P", "In", "P", "In", "P", "Al", "P", "In", "P", "In", "P", "Al", "P", "Al", "P", "Al", "P", "Al", "P", "In", "P", "Al", "P", "Al", "P", "Mg", "S", "Mg", "S", "Mg", "S", "Mg", "S", "Mg", "S", "Mg", "S", "Mg", "S", "Mg", "S", "Mg", "S", "Mg", "S", "Mg", "S", "Mg", "S", "Mg", "S", "Mg", "S", "Mg", "S", "Mg", "S", "Mg", "S", "Mg", "S", "Mg", "S", "Mg", "S", "Mg", "S", "Mg", "S", "Mg", "S", "Mg", "S", "Mg", "S", "Mg", "S", "Mg", "S", "Mg", "S", "Mg", "S", "Mg", "S", "Mg", "S", "Mg", "S"], "positions_A": [[7.972, 0.04, 1.102], [7.886, 1.562, 3.118], [2.016, 2.975, 3.09], [2.109, 4.279, 0.929], [7.959, 0.183, 5.054], [7.991, 1.671, 6.912], [2.011, 2.976, 6.978], [1.996, 4.467, 5.149], [7.979, 5.601, 1.104], [0.003, 7.085, 3.14], [2.022, 8.589, 3.045], [1.997, 9.894, 0.896], [7.959, 5.722, 5.054], [7.882, 7.182, 6.899], [2.019, 8.565, 6.945], [2.002, 10.213, 5.006], [4.015, 0.037, 1.089], [4.102, 1.529, 3.126], [5.974, 2.969, 3.082], [5.88, 4.209, 1.07], [4.022, 0.171, 5.055], [3.995, 1.647, 6.901], [5.979, 2.968, 6.975], [5.992, 4.35, 5.034], [4.007, 5.635, 1.088], [3.991, 6.991, 3.045], [5.969, 8.578, 3.096], [5.995, 9.843, 0.92], [4.026, 5.719, 5.047], [4.11, 7.094, 6.989], [5.977, 8.57, 6.973], [5.982, 10.103, 5.15], [7.955, 0.169, 8.968], [7.884, 1.569, 11.081], [2.015, 2.977, 11.068], [2.096, 4.33, 8.91], [7.96, 0.203, 13.013], [7.993, 1.586, 14.925], [1.998, 2.888, 14.91], [1.999, 4.463, 13.145], [7.96, 5.715, 8.972], [0.005, 7.058, 11.115], [2.023, 8.566, 11.058], [1.998, 10.004, 9.003], [7.957, 5.729, 13.046], [7.869, 7.141, 14.928], [1.992, 8.507, 14.838], [2.001, 10.233, 12.992], [4.032, 0.17, 8.973], [4.108, 1.536, 11.108], [5.978, 2.967, 11.041], [5.895, 4.224, 9.004], [4.028, 0.194, 13.044], [3.994, 1.591, 14.939], [5.994, 2.874, 14.871], [5.993, 4.348, 12.995], [4.029, 5.704, 8.951], [3.996, 6.969, 10.971], [5.973, 8.559, 11.07], [5.993, 9.889, 8.915], [4.029, 5.729, 12.988], [4.113, 7.145, 14.872], [5.994, 8.556, 14.89], [5.992, 10.117, 13.105], [-0.006, 11.289, 16.869], [-0.009, 1.313, 18.923], [1.998, 2.698, 18.887], [1.999, 4.141, 16.878], [-0.002, 11.181, 20.897], [-0.002, 1.304, 22.88], [1.999, 2.711, 22.861], [1.998, 4.129, 20.865], [-0.001, 11.189, 24.874], [-0.0, 1.29, 26.874], [1.998, 2.701, 26.836], [1.999, 4.126, 24.851], [0.001, 11.175, 28.875], [-0.006, 1.397, 30.803], [2.013, 2.78, 30.817], [2.0, 4.145, 28.797], [-0.014, 5.588, 16.878], [0.002, 6.946, 18.907], [1.999, 8.357, 18.918], [1.997, 9.877, 17.008], [0.001, 5.534, 20.894], [-0.001, 6.952, 22.876], [1.999, 8.356, 22.887], [1.998, 9.775, 20.902], [-0.001, 5.531, 24.863], [-0.001, 6.958, 26.843], [1.999, 8.359, 26.847], [2.0, 9.782, 24.865], [0.0, 5.529, 28.822], [-0.002, 6.964, 30.8], [2.01, 8.356, 30.836], [2.004, 9.762, 28.836], [3.998, 11.29, 16.875], [4.004, 1.313, 18.927], [5.992, 2.71, 18.884], [5.992, 4.116, 16.849], [3.997, 11.18, 20.896], [3.998, 1.305, 22.875], [5.993, 2.716, 22.867], [5.993, 4.134, 20.868], [3.998, 11.19, 24.865], [3.997, 1.297, 26.856], [5.995, 2.705, 26.86], [5.993, 4.123, 24.866], [3.997, 11.173, 28.843], [4.002, 1.364, 30.776], [5.977, 2.797, 30.873], [5.994, 4.143, 28.834], [4.009, 5.597, 16.845], [3.994, 6.941, 18.891], [5.993, 8.346, 18.862], [5.99, 9.799, 16.858], [3.995, 5.539, 20.893], [3.997, 6.946, 22.891], [5.993, 8.36, 22.857], [5.993, 9.767, 20.852], [3.998, 5.536, 24.894], [3.998, 6.95, 26.9], [5.994, 8.362, 26.836], [5.993, 9.777, 24.846], [3.997, 5.526, 28.896], [4.009, 6.883, 30.979], [5.99, 8.357, 30.823], [5.99, 9.766, 28.828]]}, "run_times": ["r²SCAN+rVV10 relaxation of a strained layer in VASP, 2 runs (4 to 32 atoms): 64 to 1,085 s each on 16 vCPUs (AMD EPYC, Intel Xeon).", "r²SCAN and HSE06 levels of a strained layer in VASP, 2 runs (4 to 32 atoms): 69 to 794 s each on 16 vCPUs (Intel Xeon).", "r²SCAN levels of a strained layer, without and with spin–orbit coupling, in VASP, 2 runs (4 to 32 atoms): 46 to 523 s each on 16 vCPUs (AMD EPYC).", "r²SCAN relaxation of the superlattice in VASP (128 atoms): 3,868 s on 60 vCPUs (Intel Xeon)."]}